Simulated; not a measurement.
{"property": "capture of carriers at a defect's level", "host": "α-quartz SiO₂", "formula": "SiO2", "space_group": "P3_221", "defect": "Al on a site of Si next to N on a site of O", "symbol": "Al_Si–N_O", "level": "(+1/0)", "series": ["Capture at the levels of Al_Si–N_O in α-quartz SiO₂", "Capture at the (+1/0) level of Al_Si in α-quartz SiO₂, alone and with a neighbouring defect", "Capture at the (+1/0) level of N_O in α-quartz SiO₂, alone and with a neighbouring defect"], "method": "Every value is calculated by DFT, and not measured, in our plane-wave PAW DFT code. Each is under its method's name: the screened hybrid HSE06; DD-r²SCAN, which is r²SCAN with a share of 1/ε∞ = 0.417 of unscreened exact exchange; the middle-range hybrid HISS; or plain r²SCAN, whose gap is too narrow. The cell has 144 sites, on r²SCAN's lattice, with one mean-value k-point and smooth cutoffs centred on 510 eV (HSE06 and HISS) and 540 eV (DD-r²SCAN and r²SCAN). Each charge's start came from a search of many sites, shapes and spins in r²SCAN and HSE06, on an earlier build. HSE06 relaxed those starts. To find two states that a downhill path joins, one charge's structure is then given the other charge and relaxed. Each method relaxed both states at those spins, and followed each along the line through the minima, with closed shells kept unpolarised. Lower electronic states were searched for at both minima's structures, and not at the other points. The points take a looser SCF tolerance than the default, which moved a test's energy by under 0.2 meV. Where the carrier leaves its orbital on the defect, the difference of the two curves is extended as a straight line. Levels have Kumagai and Oba's correction (Phys. Rev. B 89, 195205), and count from that method's own band edges. The ions beyond the cell are added, as a second vibration that a point charge displaces, to the relaxation energies, Huang–Rhys factors, light, barriers and cross-sections. Cross-sections follow Alkauskas, Yan and Van de Walle (Phys. Rev. B 90, 075202), on each method's anharmonic curves. All take HSE06's electron–phonon coupling with the bands within 26 meV of the edge, uncorrected for the cell's charge, and a point charge's Sommerfeld factor at HSE06's harmonic mean mass. That analysis is by our own code. There is no spin–orbit coupling, dispersion term, vibrational entropy or narrowing of the gap by vibrations.", "lab_check": {"result": "This kind missed most of the marks that were set before it was compared with measurements. Only its levels passed. The figures are HSE06's, mostly for Si, Ge and GaN, and no gate oxide or silicon nitride was checked.", "levels": "Passed in HSE06 and DD-r²SCAN, and missed in the other two. 55 of 57 were found, and missed by 0.13 eV on average (10% of the gap), and by up to 0.67. DD-r²SCAN's missed by 0.13, HISS's by 0.18 and r²SCAN's by 0.28. Differences within a host missed by 0.14 eV, which is 90% of their mean size, though those over 0.2 eV had the right sign in 93% of pairs. The only three in oxides (Ga₂O₃ and ZnO) were all about 0.4 eV too shallow (34 to 71% of their depth). HSE06's gaps of GaN and AlN are 8% too narrow, and the other hybrids' 5 to 16% too wide. Oxides' gaps may be further off.", "relaxation_energies": "Missed. 20 were too large by 0.17 eV on average (53% of the measured mean), as an offset and not a factor, and the other hybrids' were larger still. In GaN about 0.07 eV of that comes from how the measured ones are defined. Changes within a host were good to 28%, and those over 0.1 eV had the right sign in 96% of pairs. Ten phonon energies were 37% too low, largely as they leave out the ions beyond the cell.", "light": "Missed. All 16 energies were too low, by 0.45 eV on average (17%; DD-r²SCAN's missed by 12% and HISS's by 11%) and by up to 1.3 in ZnO, though changes over 0.2 eV within a host all had the right sign. Ten widths in GaN were within 11% on average, but their order was unreliable.", "cross_sections": "Missed badly. 30 of 44 got a value. The 16 that release under three times their relaxation energy were off by a median factor of 10, and by up to 10⁵. The other 14 were off by a median factor of about 6,000, and by up to 10¹⁰ or more, nearly all too low, as were all 7 at attractive centres.", "barriers": "Missed. The cross-sections' own had a value for only 11, which missed by 0.02 eV on average, or as much as their size. Of the 16 classical barriers on the curves, 8 were under 0.1 eV, and the rest were 0.12 to 2.3 eV. So a high barrier or a small cross-section here doesn't show that the real capture is slow."}, "known_error": "A random sample, of 69 levels of 25 defects, was repeated in HSE06 in a cell about twice as large, at one k-point. In gaps over 2 eV the levels moved by 0.3% of the gap on average, the relaxation energies by 1.5% of their mean and the barriers by 5% of theirs. In narrower gaps those were 1.3%, 7% and 27%, the last mostly in a few cases. Cross-sections typically moved under twofold, but at worst by over 10⁵ (in Ge). By the later, fuller set of those repeats, about one in nine distances between the minima, and one in seven Huang–Rhys factors, moved by 10% or more. Searching 26 crossings in all coordinates changed their barriers by about 20% of their mean, and lowered 5 by over 0.1 eV. In a small cell, VASP's HSE06 repeated 172 sums of the two relaxation energies to 0.3% of their mean in the wider gaps, and to 0.5% in the narrower. In one more it ended in another electronic state, and was 55% higher. A barrier that rests on an extended curve is rough. Searching 61 defects again, with three times the random moves, found a lower state at 7 of their 183 stable charges (4%).", "definitions": "Q is the mass-weighted distance along the straight line from the higher charge's minimum (x = 0) to the lower's (x = 1). A charge's relaxation energy is its energy at the other's structure above its own minimum. Its phonon energy is from the cell's curvature along Q about that minimum, and its Huang–Rhys factor counts the phonons in its relaxation. A barrier on the curves is the least classical energy at which the two states meet, with the carrier at its band's edge. Tunnelling or a crossing off the line can make a real activation energy far lower, and a repulsive centre's field adds to it. Marcus's is (released − λ)²/4λ, for the mean relaxation energy λ, where the two are within twofold. A capture is inverted if it releases more than the final charge's relaxation energy. Light's energies are vertical ones, between the level and that band's edge. They're given where they lie in the gap and both charges keep the carrier on the defect, and don't show that it glows. A width is at half height, for a Gaussian. It takes one vibration along the line for all those in the cell, and so is narrower than they would give wherever soft and stiff ones both take part. A cross-section is for direct capture by many phonons alone, into one final structure, and is the coefficient over √(3kT/m), with the density-of-states mass. It leaves out capture through excited or hydrogen-like states, other vibrations, Auger capture and light, so a real one can be far larger. The carrier is taken to be in its band, though many oxides trap holes by themselves. A host's atom between the sites, with an empty site beside it, has sometimes just swung aside by about 1 Å, with its bonds whole. A small v is a vacancy.", "notes_with_values_in_HSE06_unless_they_name_another_method": ["Some of these results are doubtful; see the notes after them."], "band_gap_eV": {"HSE06": 7.82, "DD-r²SCAN": 10.58, "HISS": 8.97, "r²SCAN": 6.61}, "level_above_valence_band_eV": {"HSE06": 1.57, "DD-r²SCAN": 2.7, "HISS": 2.06, "r²SCAN": 0.52}, "distance_between_the_minima_u½Å": {"HSE06": 12.48, "DD-r²SCAN": 13.12, "HISS": 12.93, "r²SCAN": 12.27}, "longest_move_of_an_atom_Å": {"HSE06": 1.38, "DD-r²SCAN": 1.39, "HISS": 1.39, "r²SCAN": 1.37}, "part_of_each_relaxation_energy_from_ions_beyond_the_cell_eV": 0.33, "states": [{"charge": 1, "net_spin_μB": 1, "structure_in_HSE06": "One Al lies between the sites, with 3 O at 1.67 to 1.95 Å and 1 N at 1.93 Å. One N lies 0.45 Å from a 2-fold site of O, with 1 O at 1.33 Å, 1 Si at 1.82 Å and 1 Al at 1.93 Å. A 4-fold site of Si is empty, 1.37 Å from the Al and 1.31 Å from the N. Those two atoms are 1.93 Å apart.", "relaxation_is_a_rough_one_from_an_extended_curve_in": "HSE06, HISS and r²SCAN", "relaxation_energy_eV": {"HSE06": 2.42, "DD-r²SCAN": 2.33, "HISS": 2.79, "r²SCAN": 2.79}, "phonon_energy_meV": {"HSE06": 65, "DD-r²SCAN": 64, "HISS": 65, "r²SCAN": 62}, "Huang_Rhys_factor": {"HSE06": 35.0, "DD-r²SCAN": 34.0, "HISS": 40.0, "r²SCAN": 42.0}}, {"charge": 0, "net_spin_μB": 2, "structure_in_HSE06": "One Al lies on a 4-fold site of Si, with 3 O at 1.69 to 1.70 Å and 1 N at 1.92 Å. One N lies on a 2-fold site of O, with 1 Si at 1.77 Å and 1 Al at 1.92 Å. Those two atoms are 1.92 Å apart.", "relaxation_is_a_rough_one_from_an_extended_curve_in": "HSE06, HISS and r²SCAN", "relaxation_energy_eV": {"HSE06": 6.68, "DD-r²SCAN": 7.12, "HISS": 7.47, "r²SCAN": 6.48}, "phonon_energy_meV": {"HSE06": 32, "DD-r²SCAN": 32, "HISS": 32, "r²SCAN": 32}, "Huang_Rhys_factor": {"HSE06": 200.0, "DD-r²SCAN": 210.0, "HISS": 230.0, "r²SCAN": 200.0}}], "electron_capture": {"reaction": "Al_Si–N_O(+1) + e⁻ → Al_Si–N_O(0)", "centre": "attractive", "energy_released_eV": {"HSE06": 6.25, "DD-r²SCAN": 7.88, "HISS": 6.91, "r²SCAN": 6.09}, "barrier_rests_on_an_extended_curve_in": "HSE06, DD-r²SCAN, HISS and r²SCAN", "barrier_on_the_curves_eV": {"HSE06": 0.03, "DD-r²SCAN": 0.0, "HISS": 0.04, "r²SCAN": 0.02}, "emitted_light_eV": {"DD-r²SCAN": 0.76}, "absorbed_light_that_frees_the_carrier_eV": {"DD-r²SCAN": 10.2}, "no_cross_section": "No usable electron–phonon coupling was obtained."}, "hole_capture": {"reaction": "Al_Si–N_O(0) + h⁺ → Al_Si–N_O(+1)", "centre": "neutral", "energy_released_eV": {"HSE06": 1.57, "DD-r²SCAN": 2.7, "HISS": 2.06, "r²SCAN": 0.52}, "barrier_rests_on_an_extended_curve_in": "HSE06, DD-r²SCAN and r²SCAN", "barrier_on_the_curves_eV": {"DD-r²SCAN": "0.0 to 0.2, by where the extension begins", "HISS": "not found, as the level stops moving"}, "emitted_light_eV": {"DD-r²SCAN": 0.38}, "absorbed_light_that_frees_the_carrier_eV": {"DD-r²SCAN": 9.82}, "no_cross_section": "No usable electron–phonon coupling was obtained."}, "agreement_between_methods": {"the_level_lies": {"in the gap's lower half": "HSE06, DD-r²SCAN, HISS and r²SCAN"}, "the_lower_barrier_on_the_curves_is": {"the electron's": "HSE06 and r²SCAN"}, "the_electron's_capture_is": {"not inverted": "HSE06, HISS and r²SCAN", "inverted": "DD-r²SCAN"}, "the_hole's_capture_is": {"not inverted": "HSE06, HISS and r²SCAN", "inverted": "DD-r²SCAN"}, "range_of_λ_among_the_hybrids_as_percent_of_its_mean": 12}, "atoms_in_HSE06": {"orbital_that_takes_the_carrier": "By Löwdin's projections at x = 0.5 and one k-point, which can make like atoms differ, it has 74% on O1 (mostly p) and 14% on N1 (mostly p), and 1% on the half of the atoms that is furthest from the defect.", "bonds_and_near_distances_that_change_most_Å_from_+1_to_0": ["O4–Al1 1.952 → 3.670", "O1–N1 1.330 → 2.842", "O1–Al1 2.534 → 1.694", "Si2–O1 1.735 → 1.579", "Si4–O4 1.737 → 1.615", "O4–Si3 1.713 → 1.609"], "columns": "atom | place at x = 0, in Å from the defect's middle | move to x = 1, in Å | moments at x = 0 and 1, in μB | Bader charges likewise", "nearest_atoms": ["Al1 | 0.93 -0.14 -0.42 | -0.90 -0.45 0.94 | 0.02 0.06 | 2.56 2.58", "N1 | -0.81 0.59 0.00 | 0.09 0.36 -0.35 | 0.58 1.62 | -0.79 -0.90", "O1 | -1.17 -0.20 1.01 | 0.06 -0.75 0.72 | 0.27 0.03 | -0.87 -1.67", "O2 | 1.74 -0.12 1.04 | -0.17 -0.03 0.04 | 0.00 0.01 | -1.68 -1.68", "O3 | 0.26 -1.54 -1.10 | -0.29 -0.06 0.25 | 0.01 0.04 | -1.66 -1.66", "Si1 | -1.75 1.48 -1.27 | 0.00 0.22 -0.30 | 0.04 0.10 | 3.30 3.31", "O4 | 2.27 0.30 -1.77 | 0.19 0.09 -0.28 | 0.00 0.00 | -1.70 -1.68", "Si2 | -2.60 -0.39 1.97 | 0.03 -0.31 0.29 | 0.02 0.00 | 3.34 3.34", "Si3 | 3.37 1.51 -1.26 | 0.01 0.02 -0.12 | 0.00 0.00 | 3.33 3.35", "O5 | -3.70 0.01 0.89 | 0.15 -0.20 0.16 | 0.00 0.00 | -1.67 -1.68", "Si4 | 2.34 -0.71 -3.18 | 0.03 -0.01 -0.03 | 0.00 0.00 | 3.34 3.35", "O6 | -2.43 0.62 3.17 | -0.15 -0.18 0.24 | 0.01 0.00 | -1.67 -1.68"]}, "curves_in_HSE06": {"columns": "x | Q in u½Å | the cell's energy in eV above its own minimum, of Al_Si–N_O(+1) | of Al_Si–N_O(0). Brackets mark a point that the curve leaves out, as one charge's electrons are changing their state there or before it, and a dash one that wasn't obtained.", "points": ["-0.16 | -2.00 | 2.654 | (8.561)", "-0.13 | -1.57 | 1.439 | (7.352)", "-0.09 | -1.10 | 0.624 | (6.534)", "-0.06 | -0.75 | 0.269 | (6.170)", "0.00 | 0.00 | 0.000 | (5.782)", "0.10 | 1.25 | 0.452 | 5.086", "0.20 | 2.50 | 1.346 | 4.171", "0.30 | 3.74 | 2.242 | 3.483", "0.40 | 4.99 | 2.849 | 2.951", "0.50 | 6.24 | 2.983 | 2.440", "0.60 | 7.49 | 2.813 | 1.881", "0.70 | 8.74 | 2.511 | 1.268", "0.80 | 9.99 | (2.115) | 0.660", "0.90 | 11.23 | (1.799) | 0.187", "1.00 | 12.48 | (1.691) | 0.000", "1.09 | 13.59 | (1.849) | 0.171", "1.17 | 14.54 | (2.230) | 0.612", "1.25 | 15.56 | (2.933) | 1.407", "1.33 | 16.62 | – | 2.603"]}, "host_crystal": {"primitive_cell_Å": ["4.9192 0.0000 0.0000", "-2.4596 4.2602 0.0000", "0.0000 0.0000 5.4160"], "supercell_matrix": [[-2, 1, 0], [-2, -3, 0], [2, 1, 2]], "nearest_image_Å": 13, "means_over_directions_in_r²SCAN": {"optical_permittivity": 2.4, "static_permittivity": 4.5, "mean_longitudinal_optical_phonon_meV": 124}, "masses_of_one_band_and_valley_in_HSE06": {"electron": {"density_of_states": 0.49, "harmonic_mean": 0.49}, "hole": {"density_of_states": 4.2, "harmonic_mean": 3.0}}}, "notes_on_the_results": {"notes_with_values_in_HSE06_unless_they_name_another_method": ["In Al_Si–N_O(+1), Al has left its site.", "This Al_Si–N_O(0) lies 0.05 eV above the lowest that was found at that charge. The level between the two charges' lowest states is at 1.53 eV from the valence band's edge.", "At the other charge's structure Al_Si–N_O(0) has a lower electronic state than the one whose values are given: by 3.54 eV in DD-r²SCAN (net spin 0 μB).", "In HSE06, DD-r²SCAN and HISS the carrier changes its orbital on the defect between the minima. The curves keep to one orbital, so barriers beyond that change are less sure.", "In HSE06, DD-r²SCAN, HISS and r²SCAN a curve has a hump between the minima, so the straight line is a poor path, and its barriers, phonon energies and cross-sections may be far off.", "In HISS the level stops moving along the line before it reaches the valence band. An excited state, which an extended curve may follow, or other motions could still take it there, so this doesn't show that holes are captured slowly.", "A level that involves a strongly relaxed state can depend on the cell. "]}, "run_times": ["HSE06 relaxation and search for lower electronic states in our DFT code, 3 runs (144 atoms): 18 to 28 s each on one H100.", "HSE06 in our DFT code: both charges' relaxations, the points of both curves, and the searches for lower electronic states (144 atoms): 216 s on one H100.", "HSE06 relaxation of the perfect supercell, and band edges in the primitive cell, in our DFT code (144 atoms): 15 s on one H200.", "HSE06 electron–phonon couplings with the band edges in our DFT code (144 atoms): 136 s on one H100.", "DD-r²SCAN in our DFT code: both charges' relaxations, the points of both curves, and the searches for lower electronic states (144 atoms): 363 s on one H100.", "DD-r²SCAN relaxation of the perfect supercell, and band edges in the primitive cell, in our DFT code (144 atoms): 14 s on one H200.", "HISS in our DFT code: both charges' relaxations, the points of both curves, and the searches for lower electronic states (144 atoms): 502 s on one H100.", "HISS relaxation of the perfect supercell, and band edges in the primitive cell, in our DFT code (144 atoms): 24 s on one H200.", "r²SCAN in our DFT code: both charges' relaxations, the points of both curves, and the searches for lower electronic states (144 atoms): 1,362 s on 32 vCPUs (AMD EPYC 9755).", "r²SCAN relaxation of the perfect supercell, and band edges in the primitive cell, in our DFT code (144 atoms): 10 s on 32 vCPUs (AMD EPYC)."]}